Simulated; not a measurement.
{"formula": "KMgCrTe3", "space_group": "P2_1/m", "property": "Bader charges", "method": {"name": "r²SCAN+rVV10, with Bader's analysis of the density", "program": "our DFT code", "known_error": "In our tests on over 100 crystals, our DFT code's and VASP's mean charges of an element differed by 0.01 e in the median, and by about 0.3 e at most, in perchlorates, where our DFT code's match a calculation with all the electrons."}, "notes": ["Sites are numbered by element in the order of the structure's list, and are given only where an element's atoms differ by 0.05 e or more.", "A Bader charge is not an oxidation state: in a salt it's usually smaller, and in an alloy it also counts how the atoms share the space.", "Our own script averages the atoms' charges, and gives any maximum of the density on a bond between two like atoms of a non-metal or metalloid to those atoms.", "The values leave out spin–orbit coupling.", "The remaining notes are on the crystal's structure and ground state.", "Without a U, the gap in r²SCAN+rVV10 of a compound with moments on an open d shell can be several times too narrow.", "With spin–orbit coupling a gap in r²SCAN+rVV10 is usually too narrow, so it needn't be nearer the real one than the gap without.", "r²SCAN+rVV10 can choose the wrong magnetic order, or give one to a crystal that really has none."], "caution": "The crystal's structure or ground state is in some doubt; see the notes after the results.", "structure": {"cell": {"a": 8.793, "b": 4.23, "c": 10.476, "beta": 109.87}, "sites": [["K", "2e", 0.2314, 0.25, 0.2553], ["Mg", "2e", 0.0872, 0.25, 0.6186], ["Cr", "2e", 0.6739, 0.25, 0.1375], ["Te", "2e", 0.1179, 0.25, 0.8825], ["Te", "2e", 0.5312, 0.25, 0.8643], ["Te", "2e", 0.754, 0.25, 0.4488]], "relaxed_in": "r²SCAN+rVV10", "starting_structure": "a calculated one from the Alexandria database"}, "values": {"mean_charges_e": {"K": 0.81, "Mg": 1.6, "Cr": 1.02, "Te": -1.14}, "charges_of_unlike_sites_e": {"Te1": -1.15, "Te2": -0.76, "Te3": -1.52}, "mean_basin_volumes_Å3": {"K": 22.9, "Mg": 6.8, "Cr": 13.3, "Te": 46.7}}, "ground_state": {"method": "r²SCAN+rVV10", "program": "our DFT code", "energy_above_hull_meV_per_atom": 46, "magnetic_order": "ferromagnetic", "kind_of_order_is_decided_in_this_method": false}, "notes_on_the_results": {"notes": ["The remaining notes are on the crystal's structure and ground state.", "The magnetic order is undecided, since the lowest states are too close to rank with confidence.", "The gap depends on the order: in r²SCAN+rVV10 and on the same k-points, another state, with opposed spins and no net moment, has a gap that is 0.09 eV wider."]}, "run_times": {"this_property": ["Our DFT code, r²SCAN+rVV10 single point with Bader charges (12 atoms, 120 k-points, spin-polarised): 55 s on 16 vCPUs (Intel Xeon)."]}}